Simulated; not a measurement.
{"formula": "C13H11BrO5", "space_group": "P-1", "property": "band gap", "method": {"name": "HSE06, without phonons or spin–orbit coupling, but for the values that name the coupling", "program": "dft", "known_error": ""}, "notes": ["Coordinates of k are in the reciprocal axes of the conventional cell."], "values": {"band_gap_eV": 3.31, "gap_type": "direct", "valence_top_at": "zone-boundary point k = (0, 0.5, −0.5)", "conduction_bottom_at": "zone-boundary point k = (0, 0.5, −0.5)", "least_direct_gap_eV": 3.31, "band_gap_with_spin_orbit_eV": 3.31}, "structure": {"cell": {"a": 6.118, "b": 9.488, "c": 10.783, "alpha": 102.82, "beta": 101.62, "gamma": 92.85}, "sites": [["C", "2i", -0.007, 0.0155, 0.3357], ["C", "2i", 0.0172, 0.5085, 0.2289], ["C", "2i", 0.0319, 0.7661, 0.3096], ["C", "2i", 0.0733, 0.372, 0.7081], ["C", "2i", 0.1429, 0.9914, 0.8015], ["C", "2i", 0.2141, 0.5286, 0.186], ["C", "2i", 0.2115, 0.8737, 0.972], ["C", "2i", 0.2384, 0.7857, 0.2745], ["C", "2i", 0.2411, 0.0446, 0.3476], ["C", "2i", 0.3286, 0.6646, 0.2106], ["C", "2i", 0.3361, 0.6429, 0.5699], ["C", "2i", 0.3415, 0.1956, 0.3932], ["C", "2i", 0.3547, 0.9296, 0.3135], ["H", "2i", 0.0657, 0.8991, 0.5968], ["H", "2i", 0.0644, 0.5997, 0.7863], ["H", "2i", 0.136, 0.7799, 0.9956], ["H", "2i", 0.2243, 0.3845, 0.6722], ["H", "2i", 0.1623, 0.6499, 0.5778], ["H", "2i", 0.1978, 0.9735, 0.042], ["H", "2i", 0.3459, 0.5952, 0.4698], ["H", "2i", 0.3874, 0.8646, 0.9703], ["H", "2i", 0.421, 0.5784, 0.6333], ["H", "2i", 0.484, 0.6802, 0.1795], ["H", "2i", 0.4671, 0.0588, 0.6822], ["O", "2i", 0.0611, 0.1173, 0.6304], ["O", "2i", 0.0861, 0.8766, 0.8439], ["O", "2i", 0.2387, 0.2976, 0.4301], ["O", "2i", 0.2851, 0.0887, 0.8622], ["O", "2i", 0.4406, 0.7902, 0.6109], ["Br", "2i", 0.3247, 0.3652, 0.0899]], "relaxed_in": "r²SCAN+rVV10", "starting_structure": "a measured one from the Crystallography Open Database"}, "ground_state": {"method": "r²SCAN+rVV10", "program": "dft", "energy_above_hull_meV_per_atom": 271, "band_gap_eV": 2.53, "magnetic_order": "none"}, "notes_on_the_results": {"notes": ["The valence bands are as high at a point near k = (0.29, −0.5, 0.28), to within 0.01 eV.", "Spin–orbit coupling doesn't change the gap in r²SCAN on this structure, and so is taken not to change HSE06's.", "The remaining notes are on the crystal's structure and ground state.", "Its volume ends 7% smaller than in the measured structure from which it began. The calculation leaves out thermal and zero-point expansion."]}, "run_times": {"this_property": ["HSE06 single point with band energies (60 atoms, 16 k-points, bands at 9 k-points): 47 s on 32 vCPUs (Intel Xeon).", "r²SCAN single point, 2 runs (60 atoms): 12 s (16 k-points) and 12 s (72 k-points) on 16 vCPUs.", "r²SCAN single point with band energies, 3 runs (60 atoms, 16 k-points): from 6 s (bands at 15 k-points) to 26 s (bands at 80 k-points) on 16 vCPUs, summing to 51 s.", "r²SCAN+SOC single point with band energies (60 atoms, 16 k-points, with a search for the band edges over many further k-points): 15 s on 16 vCPUs (AMD EPYC).", "Together these used 49 vCPU-minutes.", "Of these, the runs added for a study of the band edges with spin–orbit coupling (methods run: r²SCAN, r²SCAN+SOC) used 24 vCPU-minutes.", "A calculation may also rest on runs that weren't added for it."]}}